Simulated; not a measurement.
{"material": "amorphous SiO₂/largely crystalline HfO₂ with an oxide layer of 50% Mo and 50% Ti", "family": "dipole layers between amorphous silica and largely crystalline hafnia", "design": {"dopant": "Mo", "codopant": "Ti", "share": 50}, "added_cations_1e14_per_cm2": {"Mo": 3.63, "Ti": 3.63}, "method": "Learned potentials made this structure. NEP89 quenched the two films, and PET-MAD relaxed them, and then, with every mass set to 25 u, melted the middle of the stack at 5000 K, held it at 3200 K for 4.5 ps, cooled it to 1400 K in 9 ps and then to 100 K, and relaxed it. r²SCAN at 500 eV (PAW, Γ point, dipole correction) then relaxed it for up to 12 steps, towards 0.12 eV/Å. Atoms tagged 0 stayed where the potentials put them, and those tagged 2 moved as one body. The undoped stacks' and crystalline oxides' values were calculated beforehand in the DFT code, with the same PAW files. A threshold shift is the vacuum step of a blank, which is the same stack with a layer of HfO₂, less this stack's.", "check_against_measurements": "This method missed its check: for six elements, differences between mean shifts were 0.32 V off, where 0.25 was allowed and predicting no change gives 0.44. That supports a large change's direction, and not its size. The other quantities are unchecked. No measured shift was compared for Mo. Measured with Ti alone, in other stacks: about +0.25 V for 1 nm of its oxide (Maeng et al., Applied Physics Letters 96, 082905, 2010).", "limits": "There is no silicon channel, gate metal or fixed charge, and the layer was put at the interface by hand. The potentials have no explicit long-range electrostatics. PET-MAD's energies favour large dipoles more than r²SCAN's do, so it probably exaggerates differences between layers. The slab's free faces can set its gap. The melt's height is fixed by an assumed volume for each oxide, which the added thickness mostly repeats.", "note": "This is one small glass. Its step scatters from glass to glass by 0.6 to 1.2 V, depending on the layer, so only the mean of many is a prediction. A state's shares are as the DFT code divides it among the atoms, and another division would give other shares.", "zero_of_the_shifts": "The blank only adds HfO₂ to HfO₂, which should shift nothing, yet its vacuum step lies 0.26 ± 0.05 V from that of the stack with no layer, for an unknown cause. So the zero of these shifts is unsure by about that much, and those from the blank were mostly more negative than the measured ones.", "threshold_shift_of_all_cells_V": {"mean": -0.268, "standard_error": 0.067, "cells": 127, "mean_from_the_stack_with_no_layer": -0.002}, "r2SCAN": {"vacuum_step_hafnia_less_silica_eV": -2.228, "slab_gap_eV": 2.332, "highest_filled_state_shares": {"Si": 0.04, "O": 0.96, "Hf": 0.0, "Mo": 0.0, "Ti": 0.0}, "lowest_empty_state_shares": {"Si": 0.01, "O": 0.35, "Hf": 0.01, "Mo": 0.59, "Ti": 0.04}, "threshold_shift_V": 0.823, "largest_force_left_eV_per_angstrom": 0.101, "dopants": {"Mo": {"effective_coordination_number": 3.8, "oxygen_bond_angstrom": 1.772, "share_of_its_oxygens_on_Si": 0.12, "share_of_its_oxygens_on_Hf": 0.35}, "Ti": {"effective_coordination_number": 4.3, "oxygen_bond_angstrom": 1.866, "share_of_its_oxygens_on_Si": 0.27, "share_of_its_oxygens_on_Hf": 0.33}}, "Si_O_Si_bridges": 44, "oxygens_on_one_Si": 7, "O_O_bonds": 0}, "structure_from_the_learned_potentials": {"cell_angstrom": [10.5, 10.5, 30.0], "elements": "Si O Si O O Si Si O Si O O O O Si O Si O O O O Si O Si O O Si Si Si O O O O Si O O Si O O O Si O O O Si O Si O O O O O O O Si Si O O O O O O O Si Si Si O Si O O Si O O O Hf O O O Hf Hf O Hf O O O O O O O O O O Hf O O O Hf O O O Hf O O O O O Hf O O O Hf O Hf O Hf Hf O Hf O O O O O Hf Hf O Hf Hf O O O Hf O Hf Hf O O Hf O O O Hf O Hf Hf O O O O O Mo Mo O Ti O Ti O O O O O Mo O Mo Ti O O Ti O O O O O", "tags": "0000110001101111111110100001111010101101010011010100110011100000000011001221112122121221222111111121221122212212212212111222111122122112212221111111111111111111111111111111", "positions_angstrom": [[4.75, 7.036, 8.775], [2.42, 5.132, 6.029], [0.911, 1.338, 6.294], [9.968, 1.146, 5.525], [8.166, 1.397, 12.043], [7.993, 6.327, 9.218], [4.015, 5.354, 6.406], [6.361, 6.863, 8.985], [9.177, 10.267, 5.958], [1.562, 6.302, 9.192], [5.569, 0.637, 11.957], [8.077, 5.046, 8.127], [1.412, 4.141, 13.317], [4.203, 0.837, 11.104], [7.683, 5.833, 10.762], [8.666, 8.962, 12.78], [3.233, 4.637, 10.411], [9.122, 7.408, 12.708], [4.498, 0.858, 9.505], [1.564, 8.742, 10.094], [1.851, 4.727, 9.559], [4.184, 5.686, 8.015], [2.957, 8.498, 10.99], [8.884, 2.545, 8.24], [4.571, 6.675, 5.618], [6.017, 2.934, 6.382], [1.333, 4.062, 6.622], [7.051, 0.436, 11.386], [9.38, 5.956, 18.304], [7.314, 5.396, 13.238], [3.287, 10.042, 11.365], [9.097, 10.41, 7.598], [0.361, 3.804, 12.142], [2.568, 8.235, 5.638], [3.637, 2.304, 11.448], [8.727, 3.839, 7.266], [2.819, 7.659, 12.358], [7.051, 0.91, 9.831], [7.56, 3.459, 6.177], [8.841, 5.91, 13.327], [10.188, 4.301, 6.629], [5.673, 4.25, 11.28], [1.618, 2.688, 5.788], [0.97, 7.788, 8.99], [9.653, 4.777, 12.549], [9.702, 0.977, 11.685], [4.386, 8.223, 7.714], [0.121, 2.196, 12.18], [6.209, 0.022, 7.633], [9.853, 0.775, 10.062], [0.701, 8.116, 7.456], [10.209, 9.089, 5.437], [0.736, 4.166, 10.597], [4.11, 3.858, 11.542], [6.171, 10.5, 6.003], [0.667, 1.459, 7.893], [9.394, 7.197, 9.19], [5.432, 6.744, 12.276], [3.993, 7.635, 10.079], [5.818, 1.536, 5.542], [7.659, 10.104, 5.428], [1.819, 3.884, 8.144], [4.148, 8.184, 6.092], [5.887, 1.155, 8.743], [1.2, 8.951, 6.152], [4.926, 4.071, 5.989], [9.696, 1.158, 8.484], [5.078, 9.391, 5.502], [9.177, 6.032, 14.942], [6.487, 5.568, 11.837], [1.77, 10.483, 6.163], [5.759, 2.565, 7.952], [6.8, 7.781, 20.825], [4.384, 2.547, 24.148], [0.384, 9.551, 22.56], [6.808, 4.218, 20.909], [4.164, 9.521, 18.898], [5.491, 9.534, 20.417], [7.05, 7.797, 23.045], [4.15, 2.848, 18.633], [4.387, 6.046, 24.147], [3.241, 0.798, 24.57], [1.645, 9.597, 18.88], [5.683, 7.796, 24.518], [8.254, 3.959, 16.985], [0.386, 6.049, 22.56], [5.635, 9.55, 22.561], [6.932, 5.898, 19.093], [0.431, 4.297, 24.514], [8.16, 2.547, 22.756], [8.163, 6.047, 22.754], [2.805, 4.354, 19.324], [8.7, 2.379, 14.692], [9.581, 7.94, 20.0], [6.773, 2.588, 18.902], [5.441, 6.045, 20.471], [7.94, 9.054, 14.279], [1.548, 0.805, 20.892], [8.491, 4.297, 24.567], [0.177, 6.164, 20.359], [5.632, 2.548, 22.561], [3.242, 7.798, 24.569], [1.899, 10.116, 15.272], [4.286, 0.908, 20.464], [0.381, 2.546, 22.557], [9.636, 2.546, 24.144], [3.24, 4.298, 24.572], [5.883, 7.197, 15.098], [5.682, 4.296, 24.517], [9.639, 9.546, 24.148], [6.778, 0.879, 20.9], [9.635, 6.046, 24.145], [0.434, 0.798, 24.517], [8.118, 4.23, 19.142], [1.799, 4.297, 23.044], [2.912, 9.548, 22.758], [2.975, 0.757, 18.924], [5.635, 6.047, 22.56], [7.08, 9.605, 19.051], [1.544, 7.785, 20.898], [1.522, 4.284, 20.909], [8.493, 0.799, 24.572], [4.386, 9.548, 24.146], [7.049, 0.797, 23.046], [5.015, 4.701, 16.77], [0.406, 9.533, 20.462], [7.824, 7.688, 18.843], [9.329, 2.549, 19.038], [2.91, 2.548, 22.759], [2.913, 6.046, 22.758], [5.423, 2.616, 20.448], [5.682, 0.799, 24.519], [1.799, 0.797, 23.042], [2.961, 7.827, 19.046], [5.972, 9.907, 16.088], [8.161, 9.548, 22.764], [1.801, 7.797, 23.043], [4.295, 7.772, 20.636], [8.492, 7.794, 24.571], [0.433, 7.799, 24.516], [7.048, 4.297, 23.043], [9.546, 4.503, 20.546], [7.998, 0.938, 19.183], [0.277, 2.51, 20.414], [3.49, 6.19, 14.861], [7.519, 9.393, 11.686], [9.555, 0.498, 20.356], [6.121, 7.573, 17.464], [3.375, 7.646, 17.08], [7.846, 2.423, 16.136], [3.551, 10.427, 15.285], [4.225, 4.304, 20.76], [2.763, 4.499, 14.434], [0.493, 7.524, 16.541], [4.735, 6.564, 16.706], [4.131, 5.982, 18.832], [3.709, 0.901, 16.992], [3.083, 3.279, 15.731], [8.382, 8.316, 16.926], [9.885, 10.032, 12.478], [10.181, 6.064, 16.521], [3.784, 1.182, 14.184], [6.943, 8.534, 15.798], [4.534, 2.967, 16.738], [8.271, 0.966, 17.111], [0.912, 4.908, 16.217], [4.211, 7.32, 13.546], [3.948, 4.3, 13.092], [6.058, 2.342, 15.823], [1.692, 2.561, 18.979], [4.244, 8.981, 14.262], [1.593, 6.033, 18.96]]}, "structure_after_r2SCAN": {"cell_angstrom": [10.5, 10.5, 30.0], "elements": "Si O Si O O Si Si O Si O O O O Si O Si O O O O Si O Si O O Si Si Si O O O O Si O O Si O O O Si O O O Si O Si O O O O O O O Si Si O O O O O O O Si Si Si O Si O O Si O O O Hf O O O Hf Hf O Hf O O O O O O O O O O Hf O O O Hf O O O Hf O O O O O Hf O O O Hf O Hf O Hf Hf O Hf O O O O O Hf Hf O Hf Hf O O O Hf O Hf Hf O O Hf O O O Hf O Hf Hf O O O O O Mo Mo O Ti O Ti O O O O O Mo O Mo Ti O O Ti O O O O O", "tags": "0000110001101111111110100001111010101101010011010100110011100000000011001221112122121221222111111121221122212212212212111222111122122112212221111111111111111111111111111111", "positions_angstrom": [[4.75, 7.036, 8.775], [2.42, 5.132, 6.029], [0.911, 1.338, 6.294], [9.968, 1.146, 5.525], [8.252, 1.287, 12.058], [8.022, 6.349, 9.175], [4.015, 5.354, 6.406], [6.361, 6.863, 8.985], [9.177, 10.267, 5.958], [1.577, 6.306, 9.202], [5.657, 0.503, 11.923], [8.077, 5.046, 8.127], [1.527, 4.129, 13.208], [4.277, 0.806, 11.111], [7.755, 5.862, 10.72], [8.848, 8.873, 12.512], [3.285, 4.64, 10.38], [9.316, 7.33, 12.416], [4.522, 0.797, 9.506], [1.565, 8.744, 10.097], [1.896, 4.731, 9.536], [4.184, 5.686, 8.015], [2.964, 8.516, 10.979], [8.884, 2.545, 8.24], [4.571, 6.675, 5.618], [6.017, 2.934, 6.382], [1.333, 4.062, 6.622], [7.14, 0.38, 11.314], [9.962, 6.081, 18.011], [7.408, 5.45, 13.167], [3.302, 10.052, 11.375], [9.097, 10.41, 7.598], [0.456, 3.732, 12.079], [2.568, 8.235, 5.638], [3.802, 2.312, 11.418], [8.727, 3.839, 7.266], [2.856, 7.683, 12.36], [7.085, 0.981, 9.81], [7.56, 3.459, 6.177], [8.965, 5.89, 13.119], [10.188, 4.301, 6.629], [5.759, 4.283, 11.203], [1.618, 2.688, 5.788], [0.97, 7.788, 8.99], [9.696, 4.654, 12.441], [9.794, 0.932, 11.647], [4.386, 8.223, 7.714], [0.239, 2.124, 12.141], [6.209, 0.022, 7.633], [9.873, 0.757, 10.034], [0.701, 8.116, 7.456], [10.209, 9.089, 5.437], [0.798, 4.106, 10.541], [4.204, 3.878, 11.48], [6.171, 10.5, 6.003], [0.667, 1.459, 7.893], [9.431, 7.216, 9.155], [5.504, 6.786, 12.191], [3.992, 7.646, 10.074], [5.818, 1.536, 5.542], [7.659, 10.104, 5.428], [1.819, 3.884, 8.144], [4.148, 8.184, 6.092], [5.887, 1.155, 8.743], [1.2, 8.951, 6.152], [4.926, 4.071, 5.989], [9.696, 1.158, 8.484], [5.078, 9.391, 5.502], [9.399, 6.108, 14.704], [6.551, 5.6, 11.774], [1.77, 10.483, 6.163], [5.759, 2.565, 7.952], [7.438, 7.905, 20.517], [5.04, 2.678, 23.822], [1.04, 9.682, 22.234], [7.459, 4.323, 20.594], [4.756, 9.686, 18.634], [6.133, 9.677, 20.104], [7.706, 7.928, 22.72], [4.719, 2.83, 18.373], [5.042, 6.177, 23.821], [3.897, 0.929, 24.244], [2.223, 9.715, 18.596], [6.339, 7.927, 24.192], [8.708, 4.118, 16.685], [1.042, 6.18, 22.234], [6.29, 9.681, 22.236], [7.534, 6.007, 18.792], [1.087, 4.428, 24.189], [8.816, 2.678, 22.431], [8.818, 6.179, 22.429], [3.443, 4.48, 18.995], [9.052, 2.582, 14.387], [10.201, 8.06, 19.678], [7.374, 2.701, 18.577], [6.063, 6.191, 20.166], [8.16, 8.966, 14.006], [2.194, 0.937, 20.554], [9.146, 4.429, 24.242], [0.815, 6.274, 20.028], [6.287, 2.68, 22.235], [3.898, 7.93, 24.243], [1.856, 10.17, 15.293], [4.925, 1.02, 20.243], [1.037, 2.678, 22.231], [10.292, 2.678, 23.819], [3.896, 4.429, 24.247], [6.058, 7.32, 14.908], [6.338, 4.428, 24.192], [10.294, 9.678, 23.822], [7.437, 1.012, 20.571], [10.291, 6.178, 23.819], [1.09, 0.93, 24.191], [8.721, 4.346, 18.833], [2.455, 4.429, 22.718], [3.568, 9.68, 22.432], [3.542, 0.892, 18.737], [6.29, 6.178, 22.234], [7.717, 9.722, 18.733], [2.171, 7.908, 20.577], [2.184, 4.431, 20.587], [9.148, 0.931, 24.246], [5.042, 9.679, 23.821], [7.705, 0.929, 22.721], [5.23, 4.749, 16.572], [0.979, 9.652, 20.148], [8.432, 7.79, 18.531], [9.933, 2.682, 18.692], [3.565, 2.68, 22.433], [3.569, 6.178, 22.432], [6.052, 2.722, 20.134], [6.338, 0.93, 24.193], [2.454, 0.928, 22.717], [3.554, 8.0, 18.828], [6.53, 10.017, 15.927], [8.817, 9.679, 22.438], [2.457, 7.929, 22.718], [4.941, 7.931, 20.374], [9.148, 7.926, 24.246], [1.089, 7.93, 24.19], [7.704, 4.429, 22.718], [10.202, 4.6, 20.218], [8.613, 1.066, 18.824], [0.875, 2.663, 20.075], [3.66, 6.24, 14.76], [7.678, 9.331, 11.456], [10.191, 0.649, 19.998], [6.57, 7.648, 17.25], [3.824, 7.815, 16.854], [8.239, 2.589, 15.845], [3.489, 10.519, 15.085], [4.875, 4.422, 20.414], [2.861, 4.554, 14.35], [0.936, 7.597, 16.045], [5.114, 6.656, 16.496], [4.713, 6.166, 18.586], [4.026, 0.977, 16.694], [3.326, 3.315, 15.578], [8.867, 8.275, 16.596], [10.061, 9.955, 12.33], [10.543, 6.195, 16.163], [3.56, 1.23, 13.91], [7.295, 8.559, 15.604], [4.876, 2.987, 16.432], [8.786, 1.137, 16.755], [1.216, 4.976, 15.818], [4.312, 7.389, 13.476], [4.062, 4.358, 13.017], [6.436, 2.471, 15.536], [2.266, 2.723, 18.661], [4.314, 9.087, 14.227], [2.196, 6.133, 18.631]]}, "run_times": ["melt and quench of 2 cells with the learned potential PET-MAD, 64 runs (172 atoms): 2,129 to 6,232 s each on 4 vCPUs (AMD EPYC, Intel Xeon).", "r²SCAN relaxation, 128 runs (172 atoms): 163 to 1,168 s each on 16 vCPUs (AMD EPYC, Intel Xeon).", "HSE06 single point, 4 runs (172 atoms): 788 to 1,011 s each on 16 vCPUs (AMD EPYC)."]}